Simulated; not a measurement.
{"formula": "MoFeSb", "space_group": "F-43m", "property": "optical response and colour of a metal", "method": {"name": "r²SCAN", "program": "dft", "known_error": "In our tests on 21 metals, its reflectance near 633 nm missed the measured one by 4 percentage points in the median, but by 19 to 28 in copper, TiN and AuAl₂, and in an earlier test by 38 in VN."}, "notes": ["The spectrum is that of independent particles, without local fields or spin–orbit coupling. The free electrons' damping isn't calculated, but taken as 0.1 eV. The transitions between bands are smeared by 0.1 eV, and their lifetimes, which would smooth peaks and dips, are left out.", "A reflectance is a flat surface's at normal incidence, and the colour is that of its mirror reflection in daylight. They and ε are means over polarisations. The film is free-standing and has that mean ε, and the sunlight is AM1.5G. The sphere is far smaller than the wavelength, and a value for a range is a mean over photon energy. The dip is the lowest clear local minimum from 390 to 750 nm, and its place is only rough.", "These are the figures of the magnetic order that is given, and can change much with that order. The plasma energy and colour can be far off if the moments are false.", "The lowest plasmon is taken as the first energy at which ε₁ rises through zero with an ε₂ under 2, or under 5 if that zero is sharp. The strongest peak of energy loss can lie far higher. Over 8 eV ε₁ often grazes zero, so the plasmon can be many eV wide, and another zero could have counted. Its energy hasn't been tested against measurement.", "The remaining notes are on the crystal's structure and ground state.", "r²SCAN puts the magnetic metals Cr, Fe and Co too low in energy beside many of their compounds, so one that has been made can seem unstable, most of all where that element is among its competing phases.", "r²SCAN can give a metal moments that are too large, or that the real one lacks, and can choose the wrong order."], "structure": {"cell": {"a": 5.856}, "sites": [["Mo", "4a", 0, 0, 0], ["Fe", "4c", 0.25, 0.25, 0.25], ["Sb", "4b", 0.5, 0.5, 0.5]], "relaxed_in": "r²SCAN", "starting_structure": "a calculated one from the Open Quantum Materials Database"}, "values": {"unscreened_plasma_energy_of_free_electrons_eV": 2.55, "lowest_plasmon_eV": 19.95, "interband_onset_eV": null, "reflectance_percent": {"450 nm": 51, "550 nm": 51, "633 nm": 61, "650 nm": 62}, "permittivity_at_633_nm": {"ε1": 3.0, "ε2": 35}, "dip_in_reflectance": {"wavelength_nm": 520, "reflectance_percent": 50}, "interband_ε2": {"0.5 eV": 41, "0.75 eV": 19, "1 eV": 9.5, "1.25 eV": 8.1, "1.5 eV": 13, "2 eV": 31, "3 eV": 23, "5 eV": 11}, "colour_CIELAB": {"L*": 78, "a*": 5, "b*": 2, "C*": 6}, "sunlight_absorbed_by_an_opaque_piece_percent": 47, "daylight_through_a_10_nm_film_percent": 19, "absorption_of_a_small_sphere_in_water_um2_per_um3": {"400 to 700 nm": 9.2, "700 to 1350 nm": 2.3}, "mean_interband_ε2_from_800_to_2500_nm": 15}, "ground_state": {"method": "r²SCAN", "program": "dft", "energy_above_hull_meV_per_atom": 229, "magnetic_order": "ferromagnetic"}, "notes_on_the_results": {"notes": ["The mean ε₁ first rises through zero at 0.82 eV, but with an ε₂ of 16 that is too damped to count as a plasmon. The lowest zero that is sharp, or has little loss, is the plasmon at 19.95 eV.", "Up to 8 eV, the mean ε₂ of the transitions between bands has a local peak of 45 at 1.8 eV. It is already over 1 at 0.3 eV, the lowest energy that is looked at, so no onset is given. A clear window, in which it stays under 1 just above the plasmon, is looked for only where the plasmon lies under 5 eV.", "Between 0.5 and 5 eV, a small sphere of it in water absorbs with its most prominent peak at 0.87 eV, where its cross-section for each volume is 5.6 μm² per μm³ and ε is 2.8 + 14i. By 5 eV that cross-section has risen further, to 50. The sphere's plasmon needs ε₁ near −3.5 and a small ε₂."]}, "run_times": {"this_property": ["r²SCAN single point with independent-particle optics (3 atoms, 16×16×16 k-mesh, 50 bands, k·p interpolation between the k-points, spin-polarised): 59 s on 4 vCPUs (AMD EPYC)."]}}